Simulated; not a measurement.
{"formula": "Gd2SnH2", "space_group": "I4/mmm", "property": "plasma frequency and Fermi velocity", "method": {"name": "r²SCAN", "program": "The DFT code and BoltzTraP2 26.3.1", "known_error": "In our tests on 28 metals, its plasma frequencies missed the measured ones by 13% in the median and were mostly too high, most of all in the magnets Fe and FeSn, at 1.7 and 2.6 times the measured."}, "notes": ["BoltzTraP2 interpolated the bands from 15806 irreducible k-points. The sums over the Fermi surface are at 300 K, without spin–orbit coupling, averaged over magnetic domains. The plasma frequency is Drude's, unscreened. All electrons are taken to have one mean free path λ, which isn't calculated. Correlations that make electrons heavier are left out.", "These are the figures of the magnetic order that is given, and can change much with that order.", "The remaining notes are on the crystal's structure and ground state.", "r²SCAN can choose the wrong magnetic order in a metal."], "caution": "Some of these results are doubtful; see the notes after them.", "values": {"plasma_frequency_eV": 1.26, "rms_fermi_velocity_1e5_m_per_s": 3.62, "resistivity_times_mean_free_path_1e-16_ohm_m2": 125, "lowest_plasma_frequency_eV": 1.2, "highest_plasma_frequency_eV": 1.37, "resistivity_times_mean_free_path_along_best_axis_1e-16_ohm_m2": 108, "resistivity_times_mean_free_path_along_worst_axis_1e-16_ohm_m2": 135}, "structure": {"cell": {"a": 4.017, "c": 10.96}, "sites": [["Gd", "4e", 0, 0, 0.3476], ["Sn", "2a", 0, 0, 0], ["H", "4d", 0, 0.5, 0.25]], "relaxed_in": "r²SCAN", "starting_structure": "a calculated one, made by putting other elements into a structure from the Materials Project or the Crystallography Open Database and relaxing it with the learned potential PET-OMat"}, "ground_state": {"method": "r²SCAN", "program": "dft", "energy_above_hull_meV_per_atom": 0, "magnetic_order": "antiferromagnetic"}, "notes_on_the_results": {"notes": ["The plasma frequency is 1.20 eV in the ab plane and 1.37 along c, with a root mean square of 1.26. On their own k-mesh, these sums have 0.082 states per eV and atom at the Fermi level.", "The resistivity times λ is 135 × 10⁻¹⁶ Ω m² in the ab plane and 108 along c, with a harmonic mean of 125.", "In this method it has few carriers, whose number rests on a slight overlap of the bands, so these figures are only rough.", "The remaining notes are on the crystal's structure and ground state.", "The crystal's relaxation moved far from the starting structure.", "In its magnetic order, a distortion strains the crystal by up to 0.2%, which is averaged out in the structure that is given."]}, "run_times": {"this_property": ["r²SCAN single point with band energies, 44 runs (10 atoms, 540 k-points, spin-polarised): from 17 s (bands at 426 k-points) to 1.8 min (bands at 759 k-points) on 16 vCPUs, summing to 39 min.", "BoltzTraP2, band interpolation and Boltzmann transport, 4 runs (10 atoms, 8 bands): from 8 s (134 irreducible k-points) to 36 s (2,378 irreducible k-points) on 4 vCPUs (AMD EPYC), summing to 62 s.", "BoltzTraP2, band interpolation and Boltzmann transport, 2 runs (10 atoms, 8 bands): 2.9 min (7,591 irreducible k-points) and 13 min (15,806 irreducible k-points) on 32 vCPUs (AMD EPYC).", "Together these used 19 vCPU-hours."]}}